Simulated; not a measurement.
{"formula": "HfZrCo2Zn", "space_group": "Imm2", "property": "plasma frequency and Fermi velocity", "method": {"name": "r²SCAN", "program": "The DFT code and BoltzTraP2 26.3.1", "known_error": "In our tests on 28 metals, its plasma frequencies missed the measured ones by 13% in the median and were mostly too high, most of all in the magnets Fe and FeSn, at 1.7 and 2.6 times the measured."}, "notes": ["BoltzTraP2 interpolated the bands from 1488 irreducible k-points. The sums over the Fermi surface are at 300 K, without spin–orbit coupling. The plasma frequency is Drude's, unscreened. All electrons are taken to have one mean free path λ, which isn't calculated. Correlations that make electrons heavier are left out.", "These are the figures of the magnetic order that is given, and can change much with that order.", "The remaining notes are on the crystal's structure and ground state.", "r²SCAN puts the magnetic metals Cr, Fe and Co too low in energy beside many of their compounds, so one that has been made can seem unstable, most of all where that element is among its competing phases.", "r²SCAN can give a metal moments that are too large, or that the real one lacks, and can choose the wrong order."], "structure": {"cell": {"a": 4.106, "b": 5.122, "c": 7.432}, "sites": [["Hf", "2a", 0, 0, 0], ["Zr", "2a", 0, 0, 0.417], ["Co", "4d", 0, 0.2823, 0.7066], ["Zn", "2b", 0, 0.5, 0.2084]], "relaxed_in": "r²SCAN", "starting_structure": "a calculated one from the Open Quantum Materials Database"}, "values": {"plasma_frequency_eV": 3.26, "rms_fermi_velocity_1e5_m_per_s": 3.46, "resistivity_times_mean_free_path_1e-16_ohm_m2": 18.3, "lowest_plasma_frequency_eV": 2.3, "highest_plasma_frequency_eV": 4.28, "resistivity_times_mean_free_path_along_best_axis_1e-16_ohm_m2": 11.9, "resistivity_times_mean_free_path_along_worst_axis_1e-16_ohm_m2": 29.8}, "ground_state": {"method": "r²SCAN", "program": "dft", "energy_above_hull_meV_per_atom": 72, "magnetic_order": "antiferromagnetic"}, "notes_on_the_results": {"notes": ["The plasma frequency is 4.28 eV along a, 2.87 along c and 2.30 along b, with a root mean square of 3.26. On their own k-mesh, these sums have 0.53 states per eV and atom at the Fermi level.", "The resistivity times λ is 11.9 × 10⁻¹⁶ Ω m² along a, 21.6 along c and 29.8 along b, with a harmonic mean of 18.3."]}, "run_times": {"this_property": ["r²SCAN single point with band energies, 9 runs (10 atoms, 576 k-points, spin-polarised): from 32 s (bands at 96 k-points) to 84 s (bands at 560 k-points) on 16 vCPUs (AMD EPYC), summing to 8.3 min.", "BoltzTraP2, band interpolation and Boltzmann transport, 4 runs (10 atoms, 14 bands): from 4 s (96 irreducible k-points) to 18 s (1,488 irreducible k-points) on 4 vCPUs (AMD EPYC), summing to 34 s.", "Together these used 2.2 vCPU-hours."]}}